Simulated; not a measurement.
{"formula": "Sn4As3Se", "space_group": "Cmmm", "property": "relaxed structure and formation energy", "method": {"name": "r²SCAN+rVV10", "program": "dft"}, "notes": ["A learned potential took the relaxation's first steps, and DFT finished it. No distortion of lower symmetry was looked for, except any that an order of spins or orbitals brings, so the crystal may be unstable against one.", "The values with spin–orbit coupling rest on a further run, with no atom moved. All the others leave it out.", "The hull is built from a list of measured and predicted phases of these elements, in the same method. Most of those were relaxed by a learned potential and then loosely by DFT, which in a few left the potential's cell as it was.", "The states at the Fermi level are averaged over about 0.1 eV.", "A label such as Sn1 counts that element's sites, in the structure's order.", "The formation energy is relative to grey Sn, grey As and trigonal Se.", "Our list of phases has no other structure of this formula, so none was compared."], "structure": {"cell": {"a": 8.165, "b": 11.618, "c": 4.072}, "sites": [["Sn", "4g", 0.2585, 0, 0], ["Sn", "4j", 0, 0.2555, 0.5], ["As", "2c", 0.5, 0, 0.5], ["As", "4e", 0.25, 0.25, 0], ["Se", "2d", 0, 0, 0.5]], "relaxed_in": "r²SCAN+rVV10", "before_relaxation": {"source": "a calculated one from the Alexandria database", "space_group": "Cmmm", "cell": {"a": 8.251, "b": 11.753, "c": 4.138}, "sites": [["Sn", "4g", 0.2583, 0, 0], ["Sn", "4j", 0, 0.2555, 0.5], ["As", "2c", 0.5, 0, 0.5], ["As", "4e", 0.25, 0.25, 0], ["Se", "2d", 0, 0, 0.5]]}}, "values": {"formation_energy_eV_per_atom": -0.156, "energy_above_hull_meV_per_atom": 35, "cohesive_energy_eV_per_atom": 3.37, "band_gap_eV": 0.0, "states_at_fermi_level_per_eV_per_atom": 0.36, "unenhanced_sommerfeld_coefficient_mJ_per_K2_per_mol_of_atoms": 0.85, "density_g_per_cm3": 6.69, "volume_Å3_per_atom": 24.14, "magnetic_order": "none", "formation_energy_with_spin_orbit_eV_per_atom": -0.149, "band_gap_with_spin_orbit_eV": 0.0, "states_at_fermi_level_with_spin_orbit_per_eV_per_atom": 0.36, "dimensions_of_bonding": 3, "is_polar": false, "nearest_neighbours_Å": {"Sn–As": 2.83, "Sn–Se": 2.93}, "neighbours": {"Sn1": "4 As (2 at 2.83 and 2 at 2.91 Å) and 2 Se at 2.93 Å [SnAs₄Se₂ octahedron]", "Sn2": "5 As (1 at 2.84 and 4 at 2.88 Å) and 1 Se at 2.97 Å [SnAs₅Se octahedron]", "As1": "6 Sn (4 at 2.83 and 2 at 2.84 Å)", "As2": "6 Sn (4 at 2.88 and 2 at 2.91 Å)", "Se": "6 Sn (4 at 2.93 and 2 at 2.97 Å)"}, "shortest_distances_of_other_pairs_Å": {"Sn–Sn": 3.94}, "lowest_mixture_of_other_formulas": [{"formula": "SnAs", "space_group": "I4mm", "share_of_atoms": 0.75, "formation_energy_eV_per_atom": -0.094, "structure_is_by_analogy": true}, {"formula": "SnSe", "space_group": "Pnma", "share_of_atoms": 0.25, "formation_energy_eV_per_atom": -0.478, "structure_is_from": "the Materials Project"}], "energy_above_that_mixture_meV_per_atom": 35}, "notes_on_the_results": {"notes": ["Through its 4 As and 2 Se, Sn1 shares edges with 12 Sn, and corners with 6 Sn (Sn–As/Se–Sn 180°). Through its 5 As and 1 Se, Sn2 shares edges with 12 Sn, and corners with 6 Sn (Sn–As/Se–Sn 180°).", "No moments survive from a start with parallel spins."], "on_the_method": {"known_error": "On compounds with a large volume per atom in our tests, it missed measured formation enthalpies by 0.06 eV per atom and volumes by 1.7% on average. Its competing phases and elements may have used any of our builds. Put on one zero, their energies agreed within 0.13 meV per atom in nine of ten, but about one magnetic run in fifty ended in another state."}}, "run_times": {"relaxation_and_ground_state": ["The learned potential PET-MAD, first guess at the structure, which DFT may not use (8 atoms): 13 s on 4 vCPUs (AMD EPYC).", "r²SCAN+rVV10 single point, 4 runs (8 atoms): from 8 s (180 k-points, light settings) to 15 s (54 k-points, spin-polarised) on 4 vCPUs (Intel Xeon), summing to 49 s.", "r²SCAN+rVV10 relaxation, 2 runs (8 atoms): 6 s (224 k-points, 5 steps) and 13 s (432 k-points, 4 steps) on 16 vCPUs (AMD EPYC).", "r²SCAN+rVV10 single point with band energies (8 atoms, 240 k-points, bands at 185 k-points): 8 s on 16 vCPUs (Intel Xeon).", "r²SCAN+rVV10 single point with density of states (8 atoms, 96 k-points, 768-point k-mesh for the density of states): 8 s on 16 vCPUs (AMD EPYC).", "r²SCAN+rVV10+SOC single point with density of states (8 atoms, 96 k-points, 768-point k-mesh for the density of states): 27 s on 16 vCPUs (Intel Xeon).", "Together these used 21 vCPU-minutes."]}}